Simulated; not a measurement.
{"material": "ErBi on InGaP₂(110)", "family": "metallic compounds on III–V and II–VI semiconductors", "design": {"semiconductor": "InGaP2", "face": "(110)", "contact": "ErBi"}, "name": "ErBi on InGaP₂(110)", "semiconductor": "InGaP2", "semiconductor_face": "(110)", "contact": "ErBi", "contact_structure": "relaxed from COD 1539423", "contact_space_group": "Fm-3m", "spin": "none, so any magnetic order is left out", "terminating_element": null, "segregated_element": null, "method": "Periodic cells of alternating semiconductor and contact, each with two interfaces and its own orientation of the contact, which takes the strain. The learned potential PET-MAD chose each cell's endings and arrangement. Our DFT code then relaxed all but the semiconductor's middle in r²SCAN (PAW, 480 eV). A barrier joins r²SCAN's Fermi level to the bulk's HSE06 band edges through the electrostatic potential in that middle, with spin–orbit coupling in the valence edge. It and the interface energy are means of the cell's two interfaces. The interface energy is against the bulk semiconductor and the strained contact, whose strain energy is the learned potential's, at the chemical potentials given, which are in the middle of any range that is left free, and against the pure element for any added atoms. That with no reservoir has each cell at the potentials that favour it least, of those that the two crystals allow with the difference between the two mixed elements held as given. A relaxation has settled once its forces are under 0.12 eV/Å and the next step promises under 0.03 eV, or once they are under 0.35 eV/Å and two steps have gained under 0.03 eV.", "check_against_measurements": {"summary": "This method failed its comparison with measurements on such contacts. Against 47 published barriers of cleanly laid contacts on III–V crystals, nearly all pure metals and two on an antimony-covered face, it was 0.30 eV off (root mean square), and 0.19 eV too low on average. The difference between two contacts on one crystal was 0.22 eV off, which is worse than the 0.17 eV of predicting none, though the difference between two semiconductors under one metal did beat that. These compounds, the ordered alloys and interface energies are unchecked. So these values are this method's, and aren't known to be a real contact's.", "properties": {}}, "known_limit": "Where our DFT code holds a lanthanide's 4f shell in the core, it uses pslibrary's PAW files with an added f projector. That projector was set by agreement with VASP, so a repeat in VASP isn't wholly independent.", "notes": ["the 4f electrons of Er are held in the core, as for a trivalent atom", "every interface is clean and at 0 K; the search lets the outer 3 to 4 Å of each crystal mix, which for a reactive metal can take up most or all of the contact, as that may be only 11 Å thick", "the search is short and can miss the lowest arrangement, and the barriers have no image lowering or band bending", "the k-mesh is shifted to leave out the zone's centre, so states at a band's very edge aren't sampled; a negative barrier means that the Fermi level lies in the band, and its size is rough", "VASP supplied the band edges' small steps from the k-mesh to the true extrema, and the spin–orbit shift", "the learned potential was given Y in place of Er", "the two mixed elements' chemical potentials differ as the energies of formation of InP and GaP do, or as nearly as the contact allows", "InGaP₂ is an ordered crystal, which stands for the alloy with equal parts"], "caution": "Some of these results are doubtful; see the notes after them.", "electron_barrier_eV": 0.59, "hole_barrier_eV": 1.14, "hse06_band_gap_eV": 1.73, "interface_energy_J_per_m2": 0.25, "interface_energy_with_no_reservoir_J_per_m2": 0.89, "values_are": "means over the cells", "cells_without_a_result": 0, "barrier_standard_error_eV": 0.13, "barrier_standard_error_is": "from the difference between a cell's two interfaces", "chemical_potentials_against_the_elements_eV": {"In": -0.35, "Ga": -0.64, "P": -0.35, "Er": -1.06, "Bi": -1.06}, "cells": [{"contact_face": "(111)", "contact_strains_percent": [4.5, 3.4], "area_angstrom2": 91.5, "formula": "Bi20Er27Ga24In23P53", "electron_barrier_eV": 0.6, "hole_barrier_eV": 1.13, "interface_energy_J_per_m2": 0.15, "rough_electron_barriers_at_the_semiconductors_upper_and_lower_faces_from_the_field_in_its_middle_eV": [0.85, 0.35], "k_mesh": [4, 2, 1], "largest_force_eV_per_angstrom": 0.069, "relaxation_settled": true, "thickest_mixed_layer_angstrom": 2.1, "contact_atoms": 47, "contact_atoms_over_3.6_angstrom_from_the_semiconductors": 32, "structure_from_the_learned_potential": {"lattice_angstrom": [[-8.004, 0.0, 0.0], [-4.002, -11.427, 0.0], [0.805, -1.206, 41.423]], "species": ["Bi", "Bi", "Bi", "Bi", "Bi", "Er", "Er", "Er", "Er", "Er", "In", "P", "P", "In", "P", "P", "Er", "Er", "P", "P", "P", "Ga", "Ga", "P", "Ga", "Ga", "In", "P", "P", "In", "In", "In", "P", "P", "Ga", "P", "Ga", "P", "Ga", "P", "Ga", "P", "P", "In", "P", "In", "P", "In", "P", "In", "Ga", "P", "Ga", "P", "Ga", "P", "Ga", "P", "P", "In", "P", "In", "P", "In", "P", "In", "Ga", "P", "Ga", "P", "Ga", "P", "Ga", "P", "P", "In", "P", "In", "P", "In", "P", "In", "Ga", "P", "Ga", "P", "Ga", "P", "Ga", "P", "P", "P", "P", "P", "In", "In", "In", "In", "Ga", "Ga", "Ga", "P", "P", "Ga", "P", "P", "P", "P", "In", "P", "P", "P", "Er", "Er", "Er", "Er", "Er", "Bi", "Bi", "Bi", "Bi", "Bi", "Er", "Er", "Er", "Er", "Er", "Bi", "Bi", "Bi", "Bi", "Bi", "Er", "Er", "Er", "Er", "Er", "Bi", "Bi", "Bi", "Bi", "Bi", "Er", "Er", "Er", "Er", "Er"], "cartesian_positions_angstrom": [[-0.165, -0.393, -15.965], [-4.078, -7.333, -15.888], [-4.047, -2.764, -15.594], [-8.173, -4.624, -15.677], [-8.006, -9.611, -15.35], [-9.435, -6.876, -14.227], [-5.816, -0.652, -14.094], [-5.589, -5.389, -14.074], [-5.688, -11.175, -13.399], [-2.41, -3.281, -12.753], [-3.527, -8.923, -13.194], [-3.495, -6.107, -12.336], [-7.547, -6.749, -12.182], [-5.91, -3.031, -12.094], [-8.028, -1.464, -12.126], [-3.921, -0.957, -12.022], [-8.359, -9.425, -12.016], [-5.344, -7.546, -10.892], [-6.13, -10.104, -10.185], [-1.728, -4.088, -10.128], [-10.127, -10.089, -10.099], [-8.053, -0.098, -10.146], [-7.925, -5.62, -10.06], [-5.834, -4.369, -9.915], [-3.614, -5.369, -9.977], [-4.127, -0.044, -9.808], [-10.016, -8.619, -8.046], [-3.974, -7.003, -8.138], [-8.023, -7.006, -8.069], [-1.91, -2.818, -7.966], [-6.026, -2.814, -7.94], [-6.051, -8.618, -7.969], [-7.99, -1.228, -8.021], [-3.975, -1.355, -7.921], [-8.004, -5.714, -6.003], [-10.005, -10.119, -6.003], [-4.002, -5.714, -6.003], [-6.003, -10.119, -6.003], [-4.002, 0.0, -6.003], [-6.003, -4.406, -6.003], [0.0, 0.0, -6.003], [-2.001, -4.406, -6.003], [-8.004, -7.021, -4.002], [-10.005, -8.57, -4.002], [-4.002, -7.021, -4.002], [-6.003, -8.57, -4.002], [-4.002, -1.308, -4.002], [-6.003, -2.857, -4.002], [-8.004, -1.308, -4.002], [-2.001, -2.857, -4.002], [-8.004, -5.714, -2.001], [-10.005, -10.119, -2.001], [-4.002, -5.714, -2.001], [-6.003, -10.119, -2.001], [-4.002, 0.0, -2.001], [-6.003, -4.406, -2.001], [0.0, 0.0, -2.001], [-2.001, -4.406, -2.001], [-8.004, -7.021, 0.0], [-10.005, -8.57, 0.0], [-4.002, -7.021, 0.0], [-6.003, -8.57, 0.0], [-4.002, -1.308, 0.0], [-6.003, -2.857, 0.0], [-8.004, -1.308, 0.0], [-2.001, -2.857, 0.0], [-8.004, -5.714, 2.001], [-10.005, -10.119, 2.001], [-4.002, -5.714, 2.001], [-6.003, -10.119, 2.001], [-4.002, 0.0, 2.001], [-6.003, -4.406, 2.001], [0.0, 0.0, 2.001], [-2.001, -4.406, 2.001], [-8.004, -7.021, 4.002], [-10.005, -8.57, 4.002], [-4.002, -7.021, 4.002], [-6.003, -8.57, 4.002], [-4.002, -1.308, 4.002], [-6.003, -2.857, 4.002], [-8.004, -1.308, 4.002], [-2.001, -2.857, 4.002], [-8.004, -5.714, 6.003], [-10.005, -10.119, 6.003], [-4.002, -5.714, 6.003], [-6.003, -10.119, 6.003], [-4.002, 0.0, 6.003], [-6.003, -4.406, 6.003], [0.0, 0.0, 6.003], [-2.001, -4.406, 6.003], [-7.973, -7.164, 7.858], [-8.016, -1.307, 7.916], [-3.986, -7.037, 8.007], [-4.036, -1.269, 8.014], [-2.026, -2.799, 7.979], [-10.019, -8.629, 8.049], [-6.016, -2.854, 8.04], [-5.973, -8.694, 8.154], [-7.89, -5.839, 9.748], [-0.238, -0.083, 9.888], [-4.034, -5.606, 9.912], [-1.786, -4.393, 9.958], [-6.033, -4.395, 10.011], [-3.984, -0.11, 10.11], [-10.155, -10.288, 10.128], [-6.075, -10.077, 10.354], [-8.11, -7.151, 11.689], [-8.0, -1.534, 11.739], [-10.343, -8.354, 11.743], [-4.269, -1.706, 11.842], [-8.925, -3.498, 11.809], [-4.125, -6.586, 12.006], [-6.074, -3.65, 12.666], [-6.038, -8.386, 12.907], [-5.94, 0.007, 13.096], [-9.764, -5.691, 13.377], [-2.151, -1.626, 13.5], [-3.124, -8.646, 14.781], [-7.314, -10.596, 14.952], [-7.114, -6.046, 15.042], [-3.419, -3.842, 15.206], [-7.242, -1.768, 15.212], [-4.582, -1.491, 16.901], [-4.58, -10.764, 16.721], [-8.564, -8.351, 16.719], [-4.544, -6.248, 16.785], [-8.63, -3.945, 16.896], [-9.942, -10.663, 18.586], [-5.922, -8.471, 18.543], [-9.948, -6.227, 18.637], [-5.899, -3.889, 18.608], [-1.917, -1.573, 18.618], [-3.251, -3.904, 20.369], [-7.27, -1.563, 20.345], [-7.246, -10.701, 20.352], [-3.312, -8.494, 20.378], [-7.241, -6.154, 20.348], [-4.587, -1.58, 22.095], [-4.637, -10.741, 22.206], [-8.606, -8.44, 22.142], [-4.624, -6.207, 22.171], [-8.59, -3.853, 22.138], [-9.946, -6.114, 23.893], [-5.86, -3.854, 23.869], [-2.028, -1.626, 23.931], [-9.878, -10.772, 23.894], [-6.024, -8.455, 23.966]]}, "structure_relaxed_in_r2scan": {"lattice_angstrom": [[-8.004, 0.0, 0.0], [-4.002, -11.427, 0.0], [0.851, -1.115, 41.138]], "species": ["Bi", "Bi", "Bi", "Bi", "Bi", "Er", "Er", "Er", "Er", "Er", "In", "P", "P", "In", "P", "P", "Er", "Er", "P", "P", "P", "Ga", "Ga", "P", "Ga", "Ga", "In", "P", "P", "In", "In", "In", "P", "P", "Ga", "P", "Ga", "P", "Ga", "P", "Ga", "P", "P", "In", "P", "In", "P", "In", "P", "In", "Ga", "P", "Ga", "P", "Ga", "P", "Ga", "P", "P", "In", "P", "In", "P", "In", "P", "In", "Ga", "P", "Ga", "P", "Ga", "P", "Ga", "P", "P", "In", "P", "In", "P", "In", "P", "In", "Ga", "P", "Ga", "P", "Ga", "P", "Ga", "P", "P", "P", "P", "P", "In", "In", "In", "In", "Ga", "Ga", "Ga", "P", "P", "Ga", "P", "P", "P", "P", "In", "P", "P", "P", "Er", "Er", "Er", "Er", "Er", "Bi", "Bi", "Bi", "Bi", "Bi", "Er", "Er", "Er", "Er", "Er", "Bi", "Bi", "Bi", "Bi", "Bi", "Er", "Er", "Er", "Er", "Er", "Bi", "Bi", "Bi", "Bi", "Bi", "Er", "Er", "Er", "Er", "Er"], "cartesian_positions_angstrom": [[-0.191, -0.482, -15.865], [-4.119, -7.411, -15.734], [-4.053, -2.85, -15.531], [-8.23, -4.779, -15.57], [-8.075, -9.7, -15.289], [-9.552, -6.918, -13.983], [-5.847, -0.828, -14.039], [-5.639, -5.342, -14.029], [-5.753, -11.236, -13.391], [-2.323, -3.26, -12.669], [-3.314, -9.402, -13.382], [-3.524, -5.855, -12.345], [-7.419, -6.897, -12.128], [-6.024, -3.084, -12.032], [-8.079, -1.463, -12.058], [-3.951, -1.034, -12.01], [-8.407, -9.51, -12.021], [-5.009, -7.886, -11.324], [-6.138, -10.126, -10.196], [-1.753, -4.203, -10.107], [-10.138, -10.118, -10.078], [-8.096, -0.109, -10.108], [-7.869, -5.714, -10.048], [-5.895, -4.352, -9.864], [-3.742, -5.399, -9.954], [-4.124, -0.104, -9.83], [-10.007, -8.599, -8.043], [-3.983, -7.01, -8.125], [-8.01, -7.021, -8.029], [-1.906, -2.859, -8.004], [-6.046, -2.794, -7.935], [-6.023, -8.591, -8.045], [-8.013, -1.233, -7.993], [-3.97, -1.374, -7.909], [-8.004, -5.714, -6.003], [-10.005, -10.119, -6.003], [-4.002, -5.714, -6.003], [-6.003, -10.119, -6.003], [-4.002, 0.0, -6.003], [-6.003, -4.406, -6.003], [0.0, 0.0, -6.003], [-2.001, -4.406, -6.003], [-8.004, -7.021, -4.002], [-10.005, -8.57, -4.002], [-4.002, -7.021, -4.002], [-6.003, -8.57, -4.002], [-4.002, -1.308, -4.002], [-6.003, -2.857, -4.002], [-8.004, -1.308, -4.002], [-2.001, -2.857, -4.002], [-8.004, -5.714, -2.001], [-10.005, -10.119, -2.001], [-4.002, -5.714, -2.001], [-6.003, -10.119, -2.001], [-4.002, 0.0, -2.001], [-6.003, -4.406, -2.001], [0.0, 0.0, -2.001], [-2.001, -4.406, -2.001], [-8.004, -7.021, 0.0], [-10.005, -8.57, 0.0], [-4.002, -7.021, 0.0], [-6.003, -8.57, 0.0], [-4.002, -1.308, 0.0], [-6.003, -2.857, 0.0], [-8.004, -1.308, 0.0], [-2.001, -2.857, 0.0], [-8.004, -5.714, 2.001], [-10.005, -10.119, 2.001], [-4.002, -5.714, 2.001], [-6.003, -10.119, 2.001], [-4.002, 0.0, 2.001], [-6.003, -4.406, 2.001], [0.0, 0.0, 2.001], [-2.001, -4.406, 2.001], [-8.004, -7.021, 4.002], [-10.005, -8.57, 4.002], [-4.002, -7.021, 4.002], [-6.003, -8.57, 4.002], [-4.002, -1.308, 4.002], [-6.003, -2.857, 4.002], [-8.004, -1.308, 4.002], [-2.001, -2.857, 4.002], [-8.004, -5.714, 6.003], [-10.005, -10.119, 6.003], [-4.002, -5.714, 6.003], [-6.003, -10.119, 6.003], [-4.002, 0.0, 6.003], [-6.003, -4.406, 6.003], [0.0, 0.0, 6.003], [-2.001, -4.406, 6.003], [-7.98, -7.162, 7.866], [-8.022, -1.307, 7.918], [-3.987, -7.026, 8.02], [-4.037, -1.271, 8.02], [-2.026, -2.804, 7.992], [-10.028, -8.631, 8.071], [-6.019, -2.855, 8.052], [-5.974, -8.685, 8.167], [-7.894, -5.851, 9.778], [-0.25, -0.068, 9.898], [-4.012, -5.599, 9.947], [-1.767, -4.381, 9.986], [-6.03, -4.396, 10.021], [-3.999, -0.112, 10.135], [-10.158, -10.288, 10.145], [-6.086, -10.06, 10.362], [-8.113, -7.153, 11.72], [-8.008, -1.508, 11.752], [-10.336, -8.388, 11.81], [-4.23, -1.696, 11.871], [-8.905, -3.506, 11.849], [-4.109, -6.6, 12.024], [-6.096, -3.58, 12.629], [-6.032, -8.356, 12.9], [-5.931, -0.009, 13.081], [-9.78, -5.697, 13.358], [-2.133, -1.641, 13.522], [-3.123, -8.639, 14.802], [-7.314, -10.621, 14.928], [-7.135, -6.069, 15.027], [-3.396, -3.852, 15.172], [-7.233, -1.735, 15.201], [-4.586, -1.541, 16.853], [-4.595, -10.764, 16.686], [-8.54, -8.374, 16.673], [-4.595, -6.188, 16.748], [-8.601, -3.945, 16.814], [-9.924, -10.686, 18.521], [-5.891, -8.469, 18.485], [-9.938, -6.216, 18.562], [-5.898, -3.896, 18.579], [-1.903, -1.583, 18.544], [-3.247, -3.894, 20.269], [-7.268, -1.57, 20.26], [-7.242, -10.723, 20.257], [-3.275, -8.489, 20.266], [-7.247, -6.168, 20.267], [-4.585, -1.58, 21.997], [-4.621, -10.736, 22.07], [-8.567, -8.455, 22.034], [-4.605, -6.225, 22.076], [-8.584, -3.858, 22.036], [-9.929, -6.137, 23.744], [-5.865, -3.891, 23.703], [-2.032, -1.595, 23.786], [-9.886, -10.735, 23.75], [-6.0, -8.506, 23.814]]}}, {"contact_face": "(110)", "contact_strains_percent": [5.5, 4.5], "area_angstrom2": 91.5, "formula": "Bi17Er21Ga24In26P53", "electron_barrier_eV": 0.59, "hole_barrier_eV": 1.15, "interface_energy_J_per_m2": 0.34, "rough_electron_barriers_at_the_semiconductors_upper_and_lower_faces_from_the_field_in_its_middle_eV": [0.53, 0.64], "k_mesh": [4, 2, 1], "largest_force_eV_per_angstrom": 0.091, "relaxation_settled": true, "thickest_mixed_layer_angstrom": 3.6, "contact_atoms": 38, "contact_atoms_over_3.6_angstrom_from_the_semiconductors": 22, "structure_from_the_learned_potential": {"lattice_angstrom": [[8.004, 0.0, 0.0], [0.0, 11.427, 0.0], [-2.823, 1.878, 39.62]], "species": ["P", "Bi", "Bi", "Bi", "Er", "Er", "P", "Er", "Er", "P", "Er", "In", "In", "P", "P", "Er", "P", "Ga", "P", "P", "Ga", "P", "Ga", "Ga", "In", "P", "In", "In", "In", "P", "P", "P", "Ga", "P", "Ga", "P", "Ga", "P", "Ga", "P", "P", "In", "P", "In", "P", "In", "P", "In", "Ga", "P", "Ga", "P", "Ga", "P", "Ga", "P", "P", "In", "P", "In", "P", "In", "P", "In", "Ga", "P", "Ga", "P", "Ga", "P", "Ga", "P", "P", "In", "P", "In", "P", "In", "P", "In", "Ga", "P", "Ga", "P", "Ga", "P", "Ga", "P", "P", "P", "P", "P", "In", "In", "In", "In", "Ga", "Ga", "Ga", "P", "Ga", "P", "P", "P", "In", "P", "P", "In", "P", "In", "In", "Er", "Bi", "Bi", "Er", "P", "Er", "Er", "Bi", "Bi", "Er", "Er", "Bi", "Er", "Bi", "Er", "Bi", "Er", "Bi", "Er", "Bi", "Er", "Bi", "Er", "Bi", "Er", "Bi", "Er", "Bi", "Er", "Bi"], "cartesian_positions_angstrom": [[5.724, 3.216, -14.684], [-0.158, 5.04, -15.427], [0.711, 11.401, -14.693], [3.614, 7.589, -14.569], [6.129, 9.539, -14.732], [3.535, 1.437, -14.696], [7.644, 8.113, -12.938], [5.829, 6.049, -12.754], [1.647, 5.996, -12.782], [4.401, 10.896, -12.569], [1.899, 9.617, -12.495], [1.816, 2.647, -12.359], [5.744, 2.761, -12.104], [3.781, 4.448, -11.738], [7.81, 4.331, -11.72], [6.318, 9.587, -11.055], [1.943, 7.216, -10.219], [4.077, 11.642, -10.17], [6.226, 1.246, -10.111], [2.091, 1.452, -10.067], [0.422, 11.26, -10.213], [5.85, 7.059, -10.016], [7.938, 5.81, -9.866], [3.836, 5.764, -9.8], [6.062, 2.817, -8.054], [3.987, 10.187, -8.148], [1.988, 8.577, -8.037], [2.018, 2.88, -7.978], [5.966, 8.604, -7.908], [0.001, 10.156, -8.037], [8.021, 4.424, -7.952], [4.035, 4.373, -7.923], [8.004, 0.0, -6.003], [6.003, 7.021, -6.003], [8.004, 5.714, -6.003], [6.003, 1.308, -6.003], [4.002, 0.0, -6.003], [2.001, 7.021, -6.003], [4.002, 5.714, -6.003], [2.001, 1.308, -6.003], [8.004, 10.119, -4.002], [6.003, 8.57, -4.002], [8.004, 4.406, -4.002], [6.003, 2.857, -4.002], [4.002, 10.119, -4.002], [2.001, 8.57, -4.002], [4.002, 4.406, -4.002], [2.001, 2.857, -4.002], [8.004, 0.0, -2.001], [6.003, 7.021, -2.001], [8.004, 5.714, -2.001], [6.003, 1.308, -2.001], [4.002, 0.0, -2.001], [2.001, 7.021, -2.001], [4.002, 5.714, -2.001], [2.001, 1.308, -2.001], [8.004, 10.119, 0.0], [6.003, 8.57, 0.0], [8.004, 4.406, 0.0], [6.003, 2.857, 0.0], [4.002, 10.119, 0.0], [2.001, 8.57, 0.0], [4.002, 4.406, 0.0], [2.001, 2.857, 0.0], [8.004, 0.0, 2.001], [6.003, 7.021, 2.001], [8.004, 5.714, 2.001], [6.003, 1.308, 2.001], [4.002, 0.0, 2.001], [2.001, 7.021, 2.001], [4.002, 5.714, 2.001], [2.001, 1.308, 2.001], [8.004, 10.119, 4.002], [6.003, 8.57, 4.002], [8.004, 4.406, 4.002], [6.003, 2.857, 4.002], [4.002, 10.119, 4.002], [2.001, 8.57, 4.002], [4.002, 4.406, 4.002], [2.001, 2.857, 4.002], [8.004, 0.0, 6.003], [6.003, 7.021, 6.003], [8.004, 5.714, 6.003], [6.003, 1.308, 6.003], [4.002, 0.0, 6.003], [2.001, 7.021, 6.003], [4.002, 5.714, 6.003], [2.001, 1.308, 6.003], [3.974, 10.066, 7.911], [0.006, 10.065, 7.971], [7.994, 4.441, 7.999], [4.01, 4.416, 8.009], [1.982, 2.894, 7.987], [5.995, 8.55, 8.033], [5.996, 2.837, 8.038], [2.0, 8.492, 8.068], [3.833, 11.352, 9.862], [7.905, 11.36, 9.935], [0.024, 5.738, 9.983], [1.883, 1.317, 9.949], [4.056, 5.684, 10.002], [5.872, 1.178, 9.966], [6.035, 7.053, 10.123], [2.113, 7.084, 10.323], [2.738, 9.603, 11.538], [7.845, 4.298, 11.845], [0.245, 10.179, 11.956], [1.889, 2.78, 12.004], [4.014, 4.298, 12.007], [6.043, 2.427, 12.174], [6.638, 8.226, 12.336], [2.81, 6.531, 13.187], [7.842, 5.982, 13.924], [4.375, 9.199, 13.98], [7.433, 11.544, 14.225], [1.772, 1.683, 14.416], [4.132, 3.113, 14.5], [3.04, 11.179, 16.187], [0.464, 9.262, 16.119], [3.213, 5.479, 16.207], [0.565, 3.539, 16.223], [5.834, 7.379, 16.229], [5.86, 1.606, 16.471], [1.817, 7.446, 18.384], [4.514, 9.258, 18.342], [4.542, 3.627, 18.524], [7.197, 5.503, 18.362], [7.237, 11.062, 18.502], [1.847, 1.689, 18.389], [5.86, 7.369, 20.647], [0.571, 9.205, 20.707], [0.468, 3.529, 20.508], [3.118, 5.519, 20.596], [3.158, 11.184, 20.458], [5.839, 1.664, 20.626], [2.016, 7.284, 22.996], [4.627, 9.553, 22.634], [4.486, 3.744, 22.899], [7.385, 5.432, 22.8], [7.316, 11.273, 22.803], [1.934, 1.701, 22.624]]}, "structure_relaxed_in_r2scan": {"lattice_angstrom": [[8.004, 0.0, 0.0], [0.0, 11.427, 0.0], [-2.822, 1.92, 39.446]], "species": ["P", "Bi", "Bi", "Bi", "Er", "Er", "P", "Er", "Er", "P", "Er", "In", "In", "P", "P", "Er", "P", "Ga", "P", "P", "Ga", "P", "Ga", "Ga", "In", "P", "In", "In", "In", "P", "P", "P", "Ga", "P", "Ga", "P", "Ga", "P", "Ga", "P", "P", "In", "P", "In", "P", "In", "P", "In", "Ga", "P", "Ga", "P", "Ga", "P", "Ga", "P", "P", "In", "P", "In", "P", "In", "P", "In", "Ga", "P", "Ga", "P", "Ga", "P", "Ga", "P", "P", "In", "P", "In", "P", "In", "P", "In", "Ga", "P", "Ga", "P", "Ga", "P", "Ga", "P", "P", "P", "P", "P", "In", "In", "In", "In", "Ga", "Ga", "Ga", "P", "Ga", "P", "P", "P", "In", "P", "P", "In", "P", "In", "In", "Er", "Bi", "Bi", "Er", "P", "Er", "Er", "Bi", "Bi", "Er", "Er", "Bi", "Er", "Bi", "Er", "Bi", "Er", "Bi", "Er", "Bi", "Er", "Bi", "Er", "Bi", "Er", "Bi", "Er", "Bi", "Er", "Bi"], "cartesian_positions_angstrom": [[5.681, 3.127, -14.65], [-0.245, 4.999, -15.429], [0.677, 11.333, -14.636], [3.63, 7.539, -14.565], [6.143, 9.475, -14.699], [3.486, 1.371, -14.632], [7.642, 8.062, -12.92], [5.848, 6.01, -12.767], [1.622, 5.984, -12.811], [4.366, 10.792, -12.531], [1.888, 9.53, -12.525], [1.866, 2.681, -12.374], [5.712, 2.77, -12.097], [3.787, 4.521, -11.722], [7.813, 4.325, -11.719], [6.35, 9.556, -11.089], [1.939, 7.218, -10.222], [4.085, 11.604, -10.177], [6.213, 1.24, -10.118], [2.106, 1.442, -10.077], [0.418, 11.266, -10.197], [5.876, 7.078, -10.007], [7.953, 5.804, -9.882], [3.847, 5.8, -9.801], [6.059, 2.815, -8.079], [3.985, 10.18, -8.118], [1.978, 8.59, -8.05], [2.022, 2.873, -8.006], [5.969, 8.61, -7.925], [-0.009, 10.165, -8.021], [8.022, 4.426, -7.956], [4.032, 4.384, -7.923], [8.004, 0.0, -6.003], [6.003, 7.021, -6.003], [8.004, 5.714, -6.003], [6.003, 1.308, -6.003], [4.002, 0.0, -6.003], [2.001, 7.021, -6.003], [4.002, 5.714, -6.003], [2.001, 1.308, -6.003], [8.004, 10.119, -4.002], [6.003, 8.57, -4.002], [8.004, 4.406, -4.002], [6.003, 2.857, -4.002], [4.002, 10.119, -4.002], [2.001, 8.57, -4.002], [4.002, 4.406, -4.002], [2.001, 2.857, -4.002], [8.004, 0.0, -2.001], [6.003, 7.021, -2.001], [8.004, 5.714, -2.001], [6.003, 1.308, -2.001], [4.002, 0.0, -2.001], [2.001, 7.021, -2.001], [4.002, 5.714, -2.001], [2.001, 1.308, -2.001], [8.004, 10.119, 0.0], [6.003, 8.57, 0.0], [8.004, 4.406, 0.0], [6.003, 2.857, 0.0], [4.002, 10.119, 0.0], [2.001, 8.57, 0.0], [4.002, 4.406, 0.0], [2.001, 2.857, 0.0], [8.004, 0.0, 2.001], [6.003, 7.021, 2.001], [8.004, 5.714, 2.001], [6.003, 1.308, 2.001], [4.002, 0.0, 2.001], [2.001, 7.021, 2.001], [4.002, 5.714, 2.001], [2.001, 1.308, 2.001], [8.004, 10.119, 4.002], [6.003, 8.57, 4.002], [8.004, 4.406, 4.002], [6.003, 2.857, 4.002], [4.002, 10.119, 4.002], [2.001, 8.57, 4.002], [4.002, 4.406, 4.002], [2.001, 2.857, 4.002], [8.004, 0.0, 6.003], [6.003, 7.021, 6.003], [8.004, 5.714, 6.003], [6.003, 1.308, 6.003], [4.002, 0.0, 6.003], [2.001, 7.021, 6.003], [4.002, 5.714, 6.003], [2.001, 1.308, 6.003], [3.978, 10.07, 7.912], [0.014, 10.065, 7.976], [7.992, 4.437, 8.0], [4.008, 4.419, 8.018], [1.983, 2.888, 8.005], [5.999, 8.55, 8.047], [5.99, 2.83, 8.056], [2.011, 8.49, 8.08], [3.845, 11.326, 9.901], [7.911, 11.374, 9.949], [0.028, 5.735, 10.002], [1.899, 1.319, 9.976], [4.064, 5.686, 10.036], [5.873, 1.183, 9.986], [6.042, 7.063, 10.14], [2.112, 7.094, 10.327], [2.727, 9.58, 11.56], [7.843, 4.291, 11.853], [0.232, 10.208, 11.977], [1.89, 2.794, 12.039], [4.025, 4.31, 12.051], [6.064, 2.418, 12.213], [6.63, 8.251, 12.372], [2.798, 6.5, 13.222], [7.834, 5.969, 13.939], [4.34, 9.157, 14.008], [7.504, 11.552, 14.258], [1.801, 1.712, 14.452], [4.132, 3.133, 14.518], [3.064, 11.197, 16.215], [0.473, 9.274, 16.109], [3.238, 5.474, 16.214], [0.577, 3.54, 16.253], [5.831, 7.402, 16.271], [5.878, 1.618, 16.42], [1.807, 7.441, 18.377], [4.498, 9.267, 18.308], [4.572, 3.594, 18.507], [7.201, 5.507, 18.322], [7.193, 11.095, 18.499], [1.845, 1.669, 18.356], [5.861, 7.356, 20.636], [0.554, 9.224, 20.622], [0.47, 3.543, 20.465], [3.135, 5.502, 20.483], [3.157, 11.195, 20.428], [5.852, 1.681, 20.581], [1.989, 7.271, 22.847], [4.642, 9.566, 22.52], [4.474, 3.764, 22.844], [7.413, 5.4, 22.741], [7.307, 11.292, 22.726], [1.926, 1.692, 22.543]]}}], "notes_on_the_results": {"notes": ["in cell 1 the two interfaces together are rich in the semiconductor's anions, as the search could choose among a face's endings and add atoms; a real contact with fewer to draw on could have another barrier", "in all of its cells the two crystals have mixed, so the interface isn't abrupt: the barrier there is that of the mixed layer found, and not of the contact's own crystal and face, and the interface energy includes the heat of that reaction, as far as this thin cell and short search let it go", "the search could add or remove atoms at the chemical potentials given, as if from a reservoir, and the interface energy includes what that gained; had the two crystals been their only source, with pure elements left over or the alloy's proportions shifted, the same cells would give 0.89 J/m², or less if those elements reacted in turn"]}, "run_times": ["structure search with the learned potential PET-MAD, 3 runs (141 to 188 atoms): 597 to 1,133 s each on 16 vCPUs (AMD EPYC).", "r²SCAN relaxation in our DFT code, 2 runs (141 to 147 atoms): 144 to 304 s each on 16 vCPUs (AMD EPYC, Intel Xeon).", "r²SCAN single point in our DFT code (147 atoms): 507 s on 16 vCPUs (AMD EPYC).", "r²SCAN single point in our DFT code (141 atoms): 187 s on 16 vCPUs (AMD EPYC)."]}